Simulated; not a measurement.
{"formula": "Bi6WO12", "space_group": "R-3", "property": "point defect", "of": {"defect": "Sn on Bi's site"}, "method": {"name": "HSE06 supercell at one k-point, with the atoms held where r²SCAN+rVV10 left them after a search in PBEsol, and corrected for its size", "program": "VASP 6.6.1, with our DFT code for the band gap and the permittivities, and pydefect 0.10.1 for the correction"}, "notes": ["Charges from +1 to −1 were calculated, in a supercell of 76 atoms whose images lie 10.4 Å apart. There, at one mean-value k-point, away from Γ, VASP relaxed nine defect structures with PBEsol, and then, with r²SCAN+rVV10, the best at each charge that the defect held. A relaxation stops, often at its first step in the second functional, once it is predicted to gain under 4 meV more in the first or 8 meV in the second, and that gain is counted. One that runs out of steps may have up to 50 meV left. The size correction (after Kumagai and Oba) uses a static permittivity of 37 to 82 by axis.", "Only the nearest neighbours are listed, so longer bonds may be left out.", "In such a compound of Bi and W, HSE06's gap may be too wide as well as too narrow, and the levels' depths err with it.", "The remaining notes are on the crystal's structure and ground state.", "Without spin–orbit coupling, a wide gap in r²SCAN+rVV10 of an oxide of Bi is typically within about 10% of the measured edge of absorption.", "With spin–orbit coupling a gap in r²SCAN+rVV10 is usually too narrow, so it needn't be nearer the real one than the gap without."], "structure": {"cell": {"a": 10.357, "c": 9.315}, "sites": [["Bi", "18f", 0.0474, 0.2407, 0.6582], ["W", "3a", 0, 0, 0], ["O", "18f", 0.0423, 0.1704, 0.8835], ["O", "18f", 0.0398, 0.2012, 0.3869]], "relaxed_in": "r²SCAN+rVV10", "starting_structure": "a calculated one from the Alexandria database"}, "values": {"host_band_gap_eV": 3.33, "stable_charges": [1, -1], "transition_levels": [{"charges": "+1/-1", "above_valence_band_eV": 2.17, "below_conduction_band_eV": 1.16}]}, "ground_state": {"method": "r²SCAN+rVV10", "program": "our DFT code", "energy_above_hull_meV_per_atom": 16, "magnetic_order": "none"}, "notes_on_the_results": {"notes": ["VASP then ran HSE06 on four of the defect's structures and on the perfect cell, with the atoms held. Those are the states that were stable in r²SCAN or might become so, and the hybrid hasn't tested any other charge. The valence-band top is the perfect cell's highest level, moved by r²SCAN's step from its k-point to the true top, and the gap of 3.3 eV is HSE06's by our DFT code. These values leave out spin–orbit coupling, which narrows the ground state's gap by 0.53 eV.", "As the Fermi level rises through the gap, the defect's charge goes from +1 to −1. (+1/−1) lies 2.17 eV above the valence-band top and 1.16 eV below the conduction-band bottom. It takes more than one electron at once (negative U), and there the charge 0 lies 0.47 eV higher.", "Counting from the valence-band top, the study from r²SCAN+rVV10's energies, in the same gap, has (+1/−1) at 2.14 eV.", "At a charge of −1, it has 4 O at 2.15 to 2.69 Å, where Bi had 4 O at 2.16 to 2.56 Å. At a charge of +1, it has 6 O at 2.05 to 2.42 Å, where Bi had 4 O at 2.16 to 2.56 Å, and 2 O atoms have moved 0.8 Å towards the defect's site."], "on_the_method": {"known_error": "Twenty donors' levels were 0.13 eV from measured ones on average, but the eight deeper than 0.1 eV were 0.3 off and the worst 1.2."}}, "run_times": {"this_property": ["Our DFT code, r²SCAN single point, 2 runs (19 atoms): 6 s (54 k-points) and 16 s (162 k-points) on 4 vCPUs (Intel Xeon 6975P-C).", "Our DFT code, r²SCAN single point with band energies, 3 runs (19 atoms): from 12 s (54 k-points, bands at 40 k-points) to 15 s (54 k-points, bands at 47 k-points) on 4 vCPUs, summing to 39 s.", "Our DFT code, HSE06 single point with band energies (19 atoms, 54 k-points, bands at 3 k-points): 2.0 min on 16 vCPUs (AMD EPYC).", "Our DFT code, r²SCAN DFPT Γ-point phonons, permittivity and Born charges with their ground state (19 atoms, 4×4×4 k-mesh, further k-points of its own for the field's response): 67 s on 16 vCPUs (AMD EPYC).", "pydefect, finite-size charge corrections, 16 runs: 2 to 5 s each on 4 vCPUs (AMD EPYC), summing to 51 s.", "Its runs, timed or not, include those on the perfect crystal, and the semilocal search for the defect's structures."]}}